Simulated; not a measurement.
{"formula": "LaMgAu4Ga2", "space_group": "R-3m", "property": "electric field gradients and quadrupole couplings", "method": {"name": "r²SCAN", "program": "dft", "known_error": "These runs use's own PAW data, which differ from the ground state's."}, "notes": ["The gradients are for atoms at rest. Vzz is the tensor's principal value of largest size. A coupling is the size of eQVzz/h, for the isotope's tabulated quadrupole moment Q (Stone, IAEA, INDC(NDS)-0833, 2021). A site's number counts its element's sites in the structure's order.", "Spin–orbit coupling is left out, which can move the gradients at and beside Au. In our tests it moved some heavy elements' by next to nothing, and Bi's in Bi₂Se₃ by over half."], "caution": "Some of these results are doubtful; see the notes after them.", "values": {"sites": {"La": {"Vzz_1e21_V_per_m2": 0.34, "asymmetry": 0.0, "isotope": "139La", "quadrupole_coupling_size_MHz": 1.69, "highest_NQR_line_MHz": 0.362}, "Mg": {"Vzz_1e21_V_per_m2": 0.77, "asymmetry": 0.0, "isotope": "25Mg", "quadrupole_coupling_size_MHz": 3.7, "highest_NQR_line_MHz": 1.11}, "Au1": {"Vzz_1e21_V_per_m2": -1.68, "asymmetry": 0.0, "Vzz_axis": "along c (towards a neighbouring Ga)", "isotope": "197Au", "quadrupole_coupling_size_MHz": 22.3, "highest_NQR_line_MHz": 11.1}, "Au2": {"Vzz_1e21_V_per_m2": 12.2, "asymmetry": 0.0, "Vzz_axis": "along c (towards a neighbouring Mg)", "isotope": "197Au", "quadrupole_coupling_size_MHz": 161, "highest_NQR_line_MHz": 80.7}, "Ga": {"Vzz_1e21_V_per_m2": 2.28, "asymmetry": 0.0, "isotope": "69Ga", "quadrupole_coupling_size_MHz": 9.41, "highest_NQR_line_MHz": 4.7}}}, "structure": {"cell": {"a": 4.512, "c": 26.95}, "sites": [["La", "3a", 0, 0, 0], ["Mg", "3b", 0, 0, 0.5], ["Au", "6c", 0, 0, 0.1347], ["Au", "6c", 0, 0, 0.3983], ["Ga", "6c", 0, 0, 0.2421]], "relaxed_in": "r²SCAN", "starting_structure": "a calculated one from the Alexandria database"}, "ground_state": {"method": "r²SCAN", "program": "dft", "energy_above_hull_meV_per_atom": 83, "magnetic_order": "none"}, "notes_on_the_results": {"notes": ["At Au1, a coarser mesh of k-points changes the gradient by 8%.", "By Löwdin's projections in the DFT code, Au1's d orbitals hold 9.72 electrons, and dxy + dx²−y² − (dxz + dyz)/2 − dz² is +0.01, with z along the axis of Vzz; Au2's d orbitals hold 9.61 electrons, and dxy + dx²−y² − (dxz + dyz)/2 − dz² is −0.04, with z along the axis of Vzz. These counts move charge from anions to cations, so they compare only between sites with like neighbours, and to about 0.03 electron. A positive imbalance makes Vzz more positive, but uneven p orbitals, which aren't counted, often outweigh it.", "The gradient at Au1 and Au2 is less sure than the known error says. Those of linear gold(I) were 11 to 38% too small, and those of square-planar gold(III) up to 1.9 mm/s off, most of all where the measured one is near zero.", "At La, Mg and Ga, a coarser mesh of k-points may change the gradient by up to a quarter, or by 0.04 × 10²¹ V/m² where it is small."]}, "run_times": {"this_property": ["r²SCAN single point with electric field gradients (8 atoms, 2,700 k-points): 93 s on 4 vCPUs (Intel Xeon).", "r²SCAN single point with electric field gradients on a coarser k-mesh as a check (8 atoms, 1,372 k-points): 50 s on 4 vCPUs (Intel Xeon).", "r²SCAN single point (8 atoms, 722 k-points): 31 s on 4 vCPUs (AMD EPYC).", "Together these used 12 vCPU-minutes."]}}